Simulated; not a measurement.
{"formula": "Ca6Au5Sn", "space_group": "Immm", "property": "plasma frequency and Fermi velocity", "method": {"name": "r²SCAN", "program": "The DFT code and BoltzTraP2 26.3.1", "known_error": "In our tests on 28 metals, its plasma frequencies missed the measured ones by 13% in the median and were mostly too high, most of all in the magnets Fe and FeSn, at 1.7 and 2.6 times the measured."}, "notes": ["BoltzTraP2 interpolated the bands from 6084 irreducible k-points. The sums over the Fermi surface are at 300 K, without spin–orbit coupling. The plasma frequency is Drude's, unscreened. All electrons are taken to have one mean free path λ, which isn't calculated. Correlations that make electrons heavier are left out."], "values": {"plasma_frequency_eV": 4.59, "rms_fermi_velocity_1e5_m_per_s": 6.43, "resistivity_times_mean_free_path_1e-16_ohm_m2": 16.1, "lowest_plasma_frequency_eV": 4.34, "highest_plasma_frequency_eV": 4.73, "resistivity_times_mean_free_path_along_best_axis_1e-16_ohm_m2": 15.1, "resistivity_times_mean_free_path_along_worst_axis_1e-16_ohm_m2": 18.0}, "structure": {"cell": {"a": 5.074, "b": 7.469, "c": 15.368}, "sites": [["Ca", "4g", 0, 0.2399, 0], ["Ca", "8l", 0, 0.2539, 0.3306], ["Au", "2b", 0, 0.5, 0.5], ["Au", "4i", 0, 0, 0.1672], ["Au", "4j", 0.5, 0, 0.337], ["Sn", "2c", 0.5, 0.5, 0]], "relaxed_in": "r²SCAN", "starting_structure": "a calculated one from the Alexandria database"}, "ground_state": {"method": "r²SCAN", "program": "dft", "energy_above_hull_meV_per_atom": 43, "magnetic_order": "none"}, "notes_on_the_results": {"notes": ["The plasma frequency is 4.73 eV along a, 4.68 along b and 4.34 along c, with a root mean square of 4.59. On their own k-mesh, these sums have 0.47 states per eV and atom at the Fermi level.", "The resistivity times λ is 15.1 × 10⁻¹⁶ Ω m² along b, 15.4 along a and 18.0 along c, with a harmonic mean of 16.1."]}, "run_times": {"this_property": ["r²SCAN single point with band energies, 18 runs (12 atoms, 160 k-points): from 17 s (bands at 50 k-points) to 49 s (bands at 1,014 k-points) on 16 vCPUs (AMD EPYC), summing to 12 min.", "BoltzTraP2, band interpolation and Boltzmann transport, 5 runs (12 atoms, 6 bands): from 5 s (50 irreducible k-points) to 39 s (2,236 irreducible k-points) on 4 vCPUs (AMD EPYC), summing to 64 s.", "BoltzTraP2, band interpolation and Boltzmann transport (12 atoms, 6 bands, 6,084 irreducible k-points): 1.9 min on 32 vCPUs (Intel Xeon).", "Together these used 4.2 vCPU-hours."]}}